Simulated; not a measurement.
{"formula": "K3NaSn3Se8", "space_group": "P4/nbm", "property": "the band gap in LAK, TASK, mTASK or HLE17, semilocal stand-ins for a hybrid", "method": {"name": "a meta-GGA made for gaps, starting from the crystal as relaxed in r²SCAN+rVV10", "program": "VASP 6.6.1", "settings": {"functional": "HLE17"}, "run_in": "HLE17", "in_general": "Each meta-GGA is self-consistent on the ground state's structure and magnetic order, without spin–orbit coupling. Against measured gaps, our mean signed errors for s–p semiconductors and for insulators over 4.5 eV were: TASK +0.1 and −0.5 eV, mTASK +0.4 and +0.5, LAK −0.2 and −2.4, HLE17 −0.3 and −1.7, and r²SCAN −0.6 and −2.5. All were low for oxides with empty d shells, and TASK averaged −0.7 in oxides and fluorides. VASP gives the levels, and our own scripts find the band edges. Any check in GPAW calls Libxc through a wrapper of our own for LAK and HLE17, and makes some of its PAW files afresh.", "caveats": ["HLE17's authors scaled its exchange and correlation empirically, partly to match semiconductors' measured band gaps, and this crystal may have been among those used."]}, "structure": {"origin_choice": 2, "cell": {"a": 8.1, "c": 13.712}, "sites": [["K", "2a", 0.25, 0.25, 0], ["K", "4g", 0.25, 0.25, 0.2743], ["Na", "2c", 0.75, 0.25, 0], ["Sn", "2d", 0.75, 0.25, 0.5], ["Sn", "4h", 0.75, 0.25, 0.2445], ["Se", "8m", 0.0671, 0.9329, 0.145], ["Se", "8m", 0.0837, 0.9163, 0.6232]], "relaxed_in": "r²SCAN+rVV10", "starting_structure": "a measured one from the Crystallography Open Database"}, "values": {"band_gap_in_HLE17_in_eV": 1.79, "excess_of_the_least_direct_gap_over_the_band_gap_in_HLE17_in_eV": 0}, "notes_on_the_results": {"notes": ["Band gap in HLE17, by VASP, on the structure that r²SCAN+rVV10 gave: 1.79 eV, direct, at Γ.", "Band gap in r²SCAN+rVV10 itself, by our DFT code in the ground state: 1.84 eV, direct, at Γ."]}, "run_times": {"this_calculation": ["VASP, HLE17 ground state and band-edge search (30 atoms, 18 k-points): 57 min on 16 vCPUs (AMD EPYC)."]}}